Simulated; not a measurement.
{"material": "amorphous Mg₅₅W₄₅", "family": "amorphous metals", "design": {"base": "Mg", "second": "W", "second_percent": 45, "third": null, "third_percent": 0, "fourth": null, "fourth_percent": 0}, "nominal_atomic_percent": {"Mg": 55.0, "W": 45.0}, "method": "One cell of this glass, which learned potentials quenched from the melt and DFT then relaxed. One cell's values scatter about the glass's. So fast a quench leaves more disorder than a real glass has, and the composition may really crystallise or unmix. VASP then calculated the cells in r²SCAN at one k-point, without spin. A cell counts as relaxed if no force is over 0.15 eV/Å. For the moduli, our DFT code relaxed the atoms of this cell further, to a tolerance of 0.01 eV/Å, in r²SCAN at one k-point, at VASP's volume and with spin treated as in VASP. Atoms moved by up to 1.10 Å, so the moduli are of a slightly different structure from the other values'. Our DFT code then relaxed the atoms again under each of six strains, at ±1%. A cell gives no moduli if an atom then moves by over 0.15 Å. One k-point is coarse for a metal, so a finer mesh could move the moduli either way. The moduli are Voigt's averages, an upper bound. Neighbours are counted within the mean of their solid-angle shells, and their means are over the atoms. The mean bond length averages each kind of bond's median. The formation energy is from the elements' crystals and molecules, whose runs had their own cutoff and k-meshes, with no correction.", "check_against_measurements": {"summary": "Against measurements on amorphous metals, this method's mean error, and its root-mean-square error in a change, were: density 3% high and 9% (31 cases); Young's modulus 9% low and 17% (58 cases, and 2 with no value). Over amorphous materials of all sorts, they were 1% high and 2% for 50 bond lengths, and 1% high and 13% for 53 coordination numbers. No formation energy or thermal conductivity was compared. Magnetisations were compared almost only for alloys rich in Fe, Co and Ni. The spins start parallel, so a dilute alloy can keep a moment here and really be no ferromagnet, as Co₄₅Y₅₅ did, with 0.12 T. Moduli for which DFT relaxed the atoms under strain, as here, weren't compared with measurements. In those that were, a learned potential proposed how the atoms shift, which relaxes them less fully, and so gives stiffer values. So this record's method is probably further below measured moduli, on average, than that comparison shows.", "properties": {"density": {"bar": "missed, with an error in a change of 9%, against a bar of 5.5% and 80% for predicting no change", "least_change_taken_as_resolved": "10%"}, "Young's modulus": {"bar": "unchecked", "least_change_taken_as_resolved": "22%"}}}, "caution": "Some of these results are doubtful; see the notes after them.", "atoms_in_the_cell": {"Mg": 55, "W": 45}, "density_g_per_cm3": 8.214, "youngs_modulus_gpa": 70.735, "mean_coordination": 12.18, "mean_bond_length_angstrom": 2.99, "formation_energy_ev_per_atom": 0.405, "bulk_modulus_gpa": 70.464, "shear_modulus_gpa": 26.539, "failures": [], "structure_from_the_learned_potential": {"cubic_cell_side_angstrom": 12.539, "positions_angstrom": {"Mg": [[6.047, 10.558, 0.467], [8.326, 0.814, 12.363], [5.602, 12.396, 6.817], [8.136, 6.144, 8.68], [6.319, 7.976, 10.659], [1.26, 11.073, 10.294], [4.959, 7.008, 7.433], [7.883, 8.827, 7.796], [7.168, 6.808, 5.479], [5.247, 5.086, 9.486], [8.524, 9.199, 4.433], [2.692, 9.062, 7.861], [2.736, 6.983, 5.338], [4.074, 8.373, 0.814], [1.78, 8.199, 2.838], [3.161, 11.099, 2.137], [6.1, 11.084, 3.797], [8.406, 11.39, 6.344], [0.889, 9.377, 0.266], [5.123, 10.397, 9.213], [11.096, 0.276, 10.743], [11.219, 11.443, 0.819], [7.573, 8.068, 0.946], [7.575, 5.221, 11.57], [5.177, 9.633, 6.164], [1.047, 9.851, 5.256], [10.545, 1.4, 2.158], [8.41, 2.77, 9.907], [7.898, 1.054, 3.746], [8.553, 10.398, 11.403], [11.481, 9.572, 3.145], [2.746, 12.0, 7.728], [5.539, 0.371, 10.856], [9.593, 3.965, 7.463], [0.196, 0.043, 5.955], [7.794, 12.287, 9.131], [7.847, 1.744, 6.687], [10.435, 0.605, 7.77], [6.608, 5.778, 2.32], [4.596, 2.179, 8.358], [4.976, 3.383, 2.257], [9.466, 6.679, 3.368], [8.173, 4.113, 4.485], [6.46, 4.288, 6.944], [8.579, 10.99, 1.967], [10.422, 11.907, 4.341], [5.677, 0.641, 1.72], [5.089, 8.104, 3.599], [5.676, 2.972, 11.947], [3.507, 11.061, 11.833], [5.024, 2.238, 5.009], [3.316, 7.68, 10.537], [3.269, 11.994, 4.884], [8.192, 3.361, 1.483], [4.629, 5.698, 12.348]], "W": [[2.204, 6.125, 8.321], [12.228, 4.608, 0.196], [2.707, 1.01, 10.272], [10.353, 5.243, 10.428], [10.003, 10.382, 8.83], [11.06, 4.721, 5.116], [0.626, 0.979, 8.677], [0.198, 2.507, 4.14], [3.501, 5.905, 2.446], [4.88, 5.181, 4.601], [11.55, 3.013, 9.697], [1.737, 6.551, 0.441], [11.919, 7.096, 11.585], [1.09, 5.193, 10.565], [9.225, 7.575, 10.993], [2.537, 3.989, 0.697], [11.36, 9.79, 10.895], [2.791, 1.374, 2.838], [9.704, 5.9, 0.649], [10.37, 3.061, 12.128], [0.703, 12.532, 3.071], [10.698, 7.841, 8.768], [10.894, 4.229, 2.475], [0.689, 8.097, 9.637], [11.863, 7.037, 1.827], [0.857, 2.347, 11.421], [0.798, 5.247, 2.941], [12.37, 10.435, 8.065], [10.347, 2.188, 5.07], [0.593, 2.503, 1.562], [1.029, 4.844, 5.947], [12.137, 7.159, 4.624], [11.969, 5.422, 8.121], [10.027, 7.0, 6.244], [10.328, 8.722, 0.544], [2.724, 3.775, 4.037], [1.19, 0.047, 0.49], [3.155, 3.608, 10.571], [3.605, 4.387, 6.767], [3.314, 1.399, 0.267], [1.646, 3.33, 8.471], [12.123, 2.745, 6.875], [0.351, 7.697, 7.014], [10.824, 9.475, 6.294], [2.262, 2.084, 6.081]]}}, "structure_relaxed_by_dft": {"cubic_cell_side_angstrom": 12.478, "positions_angstrom": {"Mg": [[6.003, 10.416, 0.649], [8.375, 0.844, 12.262], [5.512, 12.389, 6.719], [8.151, 6.041, 8.711], [6.264, 7.981, 10.657], [1.258, 11.055, 10.252], [4.946, 6.968, 7.392], [7.77, 8.656, 7.793], [7.147, 6.79, 5.441], [5.217, 5.093, 9.44], [8.579, 9.127, 4.331], [2.693, 8.987, 7.897], [2.744, 6.964, 5.349], [4.034, 8.273, 0.805], [1.764, 8.203, 2.908], [3.227, 11.007, 2.136], [6.075, 11.045, 3.81], [8.188, 11.207, 6.369], [0.902, 9.407, 0.278], [5.219, 10.395, 9.086], [10.999, 0.239, 10.522], [11.171, 11.508, 0.715], [7.599, 8.022, 0.987], [7.503, 5.296, 11.548], [5.087, 9.596, 6.116], [1.043, 9.862, 5.279], [10.414, 1.342, 2.226], [8.407, 2.899, 9.895], [7.844, 1.041, 3.761], [8.41, 10.404, 11.328], [11.48, 9.625, 3.142], [2.73, 11.876, 7.639], [5.593, 0.222, 10.969], [9.538, 3.906, 7.347], [0.188, 0.068, 5.869], [7.762, 12.432, 9.083], [7.811, 1.723, 6.602], [10.378, 0.572, 7.616], [6.582, 5.742, 2.289], [4.677, 2.194, 8.319], [4.969, 3.378, 2.187], [9.339, 6.557, 3.397], [8.087, 4.056, 4.434], [6.474, 4.307, 6.914], [8.566, 11.004, 1.961], [10.28, 11.817, 4.483], [5.707, 0.646, 1.683], [5.112, 8.086, 3.527], [5.77, 2.906, 11.756], [3.547, 10.874, 11.72], [5.004, 2.257, 4.986], [3.247, 7.495, 10.524], [3.212, 11.983, 4.815], [8.156, 3.322, 1.401], [4.625, 5.615, 12.331]], "W": [[2.163, 6.09, 8.266], [12.214, 4.652, 0.222], [2.801, 1.008, 10.169], [10.327, 5.259, 10.492], [9.84, 10.346, 8.763], [11.019, 4.709, 5.022], [0.682, 0.972, 8.577], [0.191, 2.527, 4.041], [3.47, 5.855, 2.435], [4.88, 5.165, 4.587], [11.447, 2.942, 9.602], [1.676, 6.528, 0.586], [11.885, 7.133, 11.644], [1.012, 5.17, 10.435], [9.198, 7.629, 11.004], [2.463, 3.944, 0.665], [11.261, 9.74, 10.781], [2.789, 1.368, 2.77], [9.676, 5.85, 0.68], [10.494, 2.949, 12.106], [0.734, 12.45, 2.99], [10.608, 7.801, 8.735], [10.789, 4.15, 2.436], [0.664, 8.057, 9.592], [11.712, 7.029, 1.892], [0.858, 2.316, 11.279], [0.789, 5.212, 2.921], [12.251, 10.425, 8.078], [10.316, 2.187, 5.016], [0.475, 2.388, 1.417], [1.025, 4.83, 5.916], [12.028, 7.162, 4.628], [11.847, 5.388, 8.187], [9.937, 6.876, 6.303], [10.286, 8.789, 0.546], [2.773, 3.757, 4.01], [1.286, 12.471, 0.465], [3.172, 3.557, 10.554], [3.611, 4.374, 6.717], [3.339, 1.41, 0.225], [1.665, 3.357, 8.458], [12.069, 2.741, 6.826], [0.319, 7.699, 6.982], [10.699, 9.362, 6.335], [2.207, 2.124, 6.05]]}}, "notes_on_the_results": {"known_limit": "A later test found that the cells of amorphous Mg₅₅W₄₅ have partly unmixed. On average, Mg is 92% of the atoms in a cell's richer half and 25% in the other, where a random mix would give about 63% and 47%. The means over the cells may therefore depend on their size, and needn't be a uniform film's."}, "run_times": ["tight r²SCAN relaxation in our DFT code, 6 runs (100 atoms): 27 to 243 s each on 16 vCPUs (AMD EPYC).", "r²SCAN relaxations in our DFT code at a strain of each sign, 20 runs (100 atoms): 42 to 150 s each on 16 vCPUs (AMD EPYC)."]}